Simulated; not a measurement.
{"material": "perovskite SrTiO₃ with 1 Ga for Ti and 1 interstitial H in 4 formula units, in the lowest arrangement found, stress-free", "wanted": "its permittivity, soft modes and gap, as a capacitor's dielectric", "series": ["perovskite SrTiO₃ with n times 1 Ga for Ti and 1 interstitial H, in the lowest arrangement found, stress-free: the share changes", "perovskite SrTiO₃ with 1 M for Ti and 1 interstitial H in 4 formula units, in the lowest arrangement found, stress-free: M changes", "perovskite SrTiO₃ with 1 Ga for Ti in 4 formula units, made neutral, in the lowest arrangement found, stress-free: what makes it neutral changes"], "method": "Plane-wave PAW DFT in VASP 6.6.1 (a patched build, r10), at 0 K and without spin, in a neutral periodic cell, Sr₄Ti₃GaHO₁₂. It has a cutoff of 600 eV, mostly the GW potentials, a correction for Pulay stress, and 16 k-points, moved a quarter of a step off Γ. The learned potential PET-MAD relaxed all 6 distinct arrangements of the added and missing atoms. It then searched for distortions from 190 shaken starts, and PBEsol relaxed its lowest 6 minima and went on from the lowest. The arrangements had two searches, of which the second and longer favoured symmetric ones, and replaced the first only if PBEsol put it 3 meV per formula unit lower. Each functional relaxed the atoms and the lattice itself, and went on downhill wherever a vibration at Γ was unstable, alone or with a strain, whose stiffness was taken from the learned potential. So only distortions with this cell's period were tried. Force constants are by central differences: along all 60 directions in PBEsol, and along the soft and polar ones (15 in r²SCAN+rVV10 and 14 in the LDA) in the others, with PBEsol's between the rest. Optical permittivities and Born charges are by perturbation theory, which VASP doesn't have for meta-GGAs. So each permittivity that is labelled r²SCAN+rVV10 has that functional's structure and forces, but PBEsol's optical part and Born charges on that structure. For fields of 1 MV/cm, the atoms are relaxed at fixed strain under the field's forces on their zero-field Born charges, with the symmetry that the field leaves. Gaps are on a finer mesh through Γ. A hybrid's is for the r²SCAN+rVV10 structure, as PBEsol's gap there plus the hybrid's change from it on a coarse mesh. The dielectric-dependent hybrid is PBE0 with its share of exact exchange set to 1 over PBEsol's mean optical permittivity there. In r²SCAN+rVV10 the force on an atom of Ga has a numerical ripple as it crosses the real-space grid. That was measured by sliding the whole crystal rigidly, at one k-point, and taken off the force constants, though some of it remains in the structure and in the values in a field. ", "definitions": "Permittivities are relative and at fixed strain, for one domain with classical ions at 0 K, and have no part from moving walls, hopping defects or carriers. a, b and c are the conventional axes of the ideal perovskite structure, as this cell deforms them. Where it shears them, values along a, b and c are along the three perpendicular directions that lie nearest to them. A mean is a third of the trace. A numerical range is for every force constant being 0.1 eV/Å² stiffer or softer, and a permittivity is given as over a value where a direction that carries a dipole is too flat to resolve. The permittivity between two fields is the change in electric displacement over the change in field, each applied to the relaxed cell. An axis's soft mode is the lowest transverse vibration that gives at least a tenth of the ions' permittivity along it, or else the one that gives most. Where several give about a tenth, a slight change in the forces can change which that is. A negative frequency is an imaginary one. A polar distortion is one that allows a polarisation which the ions on their ideal sites wouldn't, and may be only a dopant's off-centring. Shifts are from the nearest ideal sites, less the anions' mean shift. Their polarisation has no part from the electrons, and includes that of the atoms that move around a dopant or vacancy, which isn't ferroelectricity. Space groups hold within 0.012 Å, and coordinations are Hoppe's effective ones. A cell's framework is the bonds of the cations on Ti's sites, up to 1.3 times each one's mean length. The cell counts as its phase while it keeps most of the ideal framework's bonds, gains few others, and keeps roughly its shape, so it may be tilted, distorted, or rebuilt around a dopant.", "known_errors": ["Against measurements, where the first method is judged by marks that were set beforehand. In these checks alone, a cell with any polar distortion counts as having a 1/ε of 0, since none of the measured crystals is ferroelectric.", "1/ε of titanates and KTaO₃ at room temperature, in r²SCAN+rVV10, PBEsol and the LDA: 5 values are off by a mean 46%, 61% and 32%, or with signs −43%, −61% and −12% (mark 20%). That misses. Scored again afterwards, with each polar cell's own permittivity: 5 values are off by a mean 36%, 42% and 32%, or with signs −33%, −41% and −12%.", "1/ε of rutile, titanates and BaZrO₃ under 50 K, in r²SCAN+rVV10, PBEsol and the LDA: 6 values are off by a mean 32%, 49% and 31%, or with signs −27%, −49% and −2.7% (mark 20%). That misses.", "1/ε between undoped oxides or their axes, in r²SCAN+rVV10, PBEsol and the LDA: 20 changes are off by 23%, 24% and 26% of their mean size (mark 50%); the sign is right in 20, 20 and 20 of 20 (mark 80%). That passes. Scored again afterwards, with each polar cell's own permittivity: 20 changes are off by 24%, 26% and 26% of their mean size; the sign is right in 20, 19 and 20 of 20.", "1/ε with doping or alloying, in rutile, perovskites and MgO, where Al in rutile has only a sign, in r²SCAN+rVV10, PBEsol and the LDA: 7 changes are off by 132%, 122% and 136% of their mean size (mark 50%); the sign is right in 8, 5 and 7 of 10 (mark 80%). That misses. Scored again afterwards, with each polar cell's own permittivity: 7 changes are off by 62%, 72% and 63% of their mean size; the sign is right in 8, 6 and 7 of 10.", "Whether a crystal, alloy or strained film is ferroelectric when cold, in r²SCAN+rVV10, PBEsol and the LDA: it's right in 17, 15 and 17 of 19 (mark 80%). That passes.", "SrTiO₃'s permittivity between ±1 MV/cm at room temperature, from a fit that is probably extrapolated, and which of two directions in rutile a field lowers more, in r²SCAN+rVV10, PBEsol and the LDA: 1 value is off by 39%, 54% and 17%, or with signs 39%, 54% and 17% (mark 30%); the sign is right in 1, 1 and 1 of 1 (mark 100%). That misses.", "Undoped oxides' soft modes at room temperature, in r²SCAN+rVV10, PBEsol and the LDA: 11 values are off by a mean 17%, 27% and 15%, or with signs −14%, −27% and −9% (mark 15%). That misses.", "Undoped oxides' lattice constants at room temperature, in r²SCAN+rVV10, PBEsol and the LDA: 12 values are off by a mean 0.2%, 0.3% and 1.2%, or with signs −0.2%, −0.3% and −1.2% (mark 0.5%). That passes.", "Undoped oxides' optical permittivity, which for the first method is PBEsol's on its structure, in r²SCAN+rVV10, PBEsol and the LDA: 7 values are off by a mean 15%, 16% and 15%, or with signs 15%, 16% and 15% (mark 10%). That misses.", "Undoped oxides' gaps, mostly optical ones, in HSE06, the dielectric-dependent hybrid, r²SCAN+rVV10, PBEsol and the LDA: 18 values are off by a mean 8%, 6%, 29%, 42% and 40%, or with signs −2.6%, 3.0%, −29%, −42% and −40% (mark 10%); 11 changes are off by 38%, 20%, 38%, 48% and 43% of their mean size (mark 50%); the sign is right in 10, 11, 10, 9 and 10 of 11 (mark 80%). That passes.", "Undoped SrTiO₃ is slightly ferroelectric here in r²SCAN+rVV10 and PBEsol, but not in the LDA, so a change that undoes this can raise its permittivity. The real crystal isn't polar even when cold, because of its ions' quantum motion, which is left out here.", "A ferroelectric cell's permittivity is that of one frozen domain. So a dopant or strain that makes it more polar can lower it here, and yet raise it at room temperature, by bringing the Curie point nearer. No such permittivity has a check against measurements.", "A finer k-mesh moved a soft mode's force constant by up to 0.1 eV/Å² in rutile, anatase and SrTiO₃, which is about 3% of a permittivity of 100, and 30% of one of 1,000. Equivalent axes can differ by as much. Four cases were repeated whole on finer meshes, which moved their gaps by under 1%.", "In the first 63 repeats in Quantum ESPRESSO, with other potentials, PBEsol's 1/ε differed by a median 3%. Soft crystals differed more: KTaO₃'s permittivity was about 330 here and 2,500 there, and BaO's 109 and 75.", "A doped cell is one arrangement, and not an average over them. So the arrangement, and the cell's shape, can decide the sign of a change, and of a trend with the share.", "The learned potential slightly favours polar forms. Of the first 135 cells that were searched again from another seed, two ended lower, by 1 and 4 meV per formula unit. "], "doubts": ["Some of these results are doubtful; see the notes after them."], "static_permittivity_along_a_b_c": {"r²SCAN+rVV10": [77.8, 60.8, 208], "PBEsol": [74.1, 64.3, 325], "LDA": [93.5, 54.5, 110]}, "mean_static_permittivity": {"r²SCAN+rVV10": 116, "PBEsol": 154, "LDA": 86.0}, "principal_static_permittivities": {"r²SCAN+rVV10": [59.3, 79.3, 208], "PBEsol": [61.5, 77.0, 325], "LDA": [53.8, 94.2, 110]}, "optical_permittivity_along_a_b_c": {"PBEsol on the r²SCAN+rVV10 structure": [5.19, 5.49, 5.5], "PBEsol": [5.17, 5.47, 5.5], "LDA": [5.24, 5.49, 5.51]}, "along c (the most polarisable axis in PBEsol)": {"static_permittivity's_numerical_range": {"r²SCAN+rVV10": [183, 247], "PBEsol": [258, 510], "LDA": [103, 121]}, "permittivity_between_fields_of_±1_MV_per_cm": {"r²SCAN+rVV10": 104, "PBEsol": 116, "LDA": 86.4}, "polarisation_gained_in_each_field_uC_per_cm2": {"r²SCAN+rVV10": [9.15, 9.15], "PBEsol": [10.14, 10.14], "LDA": [7.56, 7.56]}, "energy_stored_in_each_field_J_per_cm3": {"r²SCAN+rVV10": [3.48, 3.48], "PBEsol": [3.61, 3.61], "LDA": [3.38, 3.38]}}, "soft_mode_along_a_b_c_per_cm": {"r²SCAN+rVV10": [116, 142, 65], "PBEsol": [87, 133, 48], "LDA": [95, 141, 95]}, "its_share_of_the_ions'_permittivity": {"r²SCAN+rVV10": [0.24, 0.3, 0.38], "PBEsol": [0.1, 0.33, 0.51], "LDA": [0.13, 0.29, 0.46]}, "the_cell's_lowest_and_highest_optical_vibration_per_cm": {"PBEsol": [48, 3194]}, "gap_eV": {"r²SCAN+rVV10": 2.25, "PBEsol": 1.91, "LDA": 1.84, "HSE06": 3.39, "dielectric-dependent hybrid": 3.54}, "dielectric-dependent_hybrid's_share_of_exact_exchange": 0.185, "space_group": {"r²SCAN+rVV10": "Pm, whose arrangement is itself polar", "PBEsol": "Pm, whose arrangement is itself polar", "LDA": "Pm, whose arrangement is itself polar"}, "a_b_c_A": {"r²SCAN+rVV10": [3.942, 3.869, 3.928], "PBEsol": [3.94, 3.862, 3.927], "LDA": [3.892, 3.826, 3.893]}, "angles_deg": {"r²SCAN+rVV10": [90.0, 90.0, 89.9], "PBEsol": [90.0, 90.0, 89.8], "LDA": [90.0, 90.0, 89.8]}, "volume_per_formula_unit_A3": {"r²SCAN+rVV10": 59.91, "PBEsol": 59.75, "LDA": 57.97}, "mean_polar_shift_of_Ti_along_a_b_c_A": {"r²SCAN+rVV10": [-0.118, 0.005, 0.0], "PBEsol": [-0.13, 0.004, 0.0], "LDA": [-0.104, 0.001, 0.0]}, "polarisation_of_the_ions'_shifts_by_formal_charges_uC_per_cm2": {"r²SCAN+rVV10": 12.1, "PBEsol": 14.0, "LDA": 11.0}, "mean_angle_at_the_anions_that_join_octahedra_deg": {"r²SCAN+rVV10": 170.6, "PBEsol": 169.4, "LDA": 169.3}, "what_explains_them_in_r²SCAN+rVV10": {"by_element": {"Sr": {"mean_bond_A": 2.72, "shortest_bond_A": 2.572, "coordination": 10.9, "largest_shift_A": 0.13, "mean_PBEsol_born_charge_along_a_b_c_e": [2.58, 2.53, 2.54]}, "Ti": {"mean_bond_A": 1.942, "shortest_bond_A": 1.81, "coordination": 5.7, "largest_shift_A": 0.21, "mean_PBEsol_born_charge_along_a_b_c_e": [5.89, 6.58, 6.47]}, "Ga": {"mean_bond_A": 1.99, "shortest_bond_A": 1.935, "coordination": 5.9, "largest_shift_A": 0.1, "mean_PBEsol_born_charge_along_a_b_c_e": [3.77, 4.17, 4.44]}, "O": {"largest_shift_A": 0.41, "mean_PBEsol_born_charge_along_a_b_c_e": [-2.71, -2.89, -2.86]}, "H": {"mean_bond_A": 0.975, "shortest_bond_A": 0.975, "coordination": 1.0, "largest_shift_A": 0.32, "mean_PBEsol_born_charge_along_a_b_c_e": [0.78, 0.62, 0.34]}}, "framework's_bonds": {"ideal": 24, "lost": 0, "new": 0}, "valence_edge": {"over_the_mean_potential_at_the_oxygen_cores_eV": 122.42, "elements'_shares": {"O": 0.98}}, "conduction_edge": {"over_the_mean_potential_at_the_oxygen_cores_eV": 124.66, "elements'_shares": {"Ti": 0.93}}}, "changes": {"from": "perovskite SrTiO₃, stress-free", "1000 over the mean static permittivity": {"r²SCAN+rVV10": 7.1, "PBEsol": 3.4, "LDA": 10.1, "methods_agree_on_the_sign": "yes"}, "the permittivity between fields of ±1 MV/cm along the most polarisable axis": {"r²SCAN+rVV10": -135.0, "PBEsol": -151.0, "LDA": -108.6, "methods_agree_on_the_sign": "yes"}, "the gap, in eV": {"r²SCAN+rVV10": -0.13, "PBEsol": -0.21, "LDA": -0.14, "HSE06": -0.1, "dielectric-dependent hybrid": 0.12, "methods_agree_on_the_sign": "no"}}, "a_further_search": "A search three times as long as the first, from another seed, ended no more than 0.5 meV per formula unit lower in PBEsol.", "r²SCAN+rVV10_structure": {"cell_A": [[3.946, 3.873, 0.0], [3.938, -3.865, 0.0], [0.0, 0.0, -7.857]], "fractional_positions": {"Sr": "0.9996 0.9900 0.4923; 0.9996 0.9900 0.0077; 0.5032 0.4897 0.4854; 0.5032 0.4897 0.0146", "Ti": "0.9737 0.4810 0.7500; 0.9994 0.4900 0.2500; 0.4992 0.9898 0.2500", "Ga": "0.5072 0.0197 0.7500", "O": "0.0002 0.5003 0.5001; 0.0002 0.5003 0.9999; 0.2966 0.3133 0.7500; 0.5045 0.0047 0.4971; 0.2427 0.2404 0.2500; 0.5045 0.0047 0.0029; 0.2226 0.7936 0.7500; 0.2642 0.7378 0.2500; 0.8000 0.2062 0.7500; 0.7141 0.7087 0.7500; 0.7465 0.2606 0.2500; 0.7654 0.7596 0.2500", "H": "0.3310 0.6524 0.7500"}}, "notes_on_the_results": {"doubts": ["In PBEsol a vibration that carries a dipole is so soft that the static permittivity along c (the most polarisable axis in PBEsol) is uncertain by more than 20%.", "The functionals differ more than twofold on the static permittivity along c (the most polarisable axis in PBEsol).", "In r²SCAN+rVV10, PBEsol and the LDA the cell is polar, so its permittivity may be a frozen ferroelectric's, and far from that at room temperature."]}, "run_times": ["a search with the learned potential PET-MAD, 2 runs (21 atoms): 115 to 184 s each on 16 vCPUs (AMD EPYC).", "a search with the learned potential PET-MAD (21 atoms): 125 s on 32 vCPUs (Intel Xeon).", "PBEsol relaxation in VASP, 13 runs (21 atoms): 157 to 542 s each on 16 vCPUs (AMD EPYC, Intel Xeon).", "PBEsol forces on displaced atoms in VASP, 5 runs (21 atoms): 642 to 865 s each on 16 vCPUs (AMD EPYC, Intel Xeon).", "r²SCAN+rVV10 relaxation in VASP, 2 runs (21 atoms): 1,618 to 1,947 s each on 16 vCPUs (AMD EPYC).", "PBEsol permittivity and Born charges by perturbation theory in VASP, 2 runs (21 atoms): 749 to 777 s each on 16 vCPUs (AMD EPYC).", "r²SCAN+rVV10 forces on displaced atoms in VASP, 5 runs (21 atoms): 713 to 1,075 s each on 16 vCPUs (AMD EPYC, Intel Xeon).", "r²SCAN+rVV10 forces on a crystal that slides across the grid in VASP (21 atoms): 945 s on 16 vCPUs (AMD EPYC).", "r²SCAN+rVV10 relaxation under constant forces in VASP, 2 runs (21 atoms): 742 to 1,216 s each on 16 vCPUs (AMD EPYC).", "r²SCAN+rVV10 levels on a fine mesh in VASP (21 atoms): 411 s on 16 vCPUs (AMD EPYC).", "PBEsol relaxation under constant forces in VASP (21 atoms): 367 s on 16 vCPUs (AMD EPYC).", "PBEsol levels on a fine mesh in VASP, 2 runs (21 atoms): 174 to 206 s each on 16 vCPUs (AMD EPYC, Intel Xeon).", "LDA relaxation in VASP (21 atoms): 324 s on 16 vCPUs (AMD EPYC).", "LDA forces on displaced atoms in VASP, 3 runs (21 atoms): 141 to 604 s each on 16 vCPUs (AMD EPYC).", "LDA permittivity and Born charges by perturbation theory in VASP (21 atoms): 608 s on 16 vCPUs (AMD EPYC).", "LDA relaxation under constant forces in VASP (21 atoms): 201 s on 16 vCPUs (AMD EPYC).", "LDA levels on a fine mesh in VASP (21 atoms): 116 s on 16 vCPUs (Intel Xeon).", "HSE06 single point in VASP (21 atoms): 683 s on 32 vCPUs (AMD EPYC).", "dielectric-dependent hybrid single point in VASP (21 atoms): 509 s on 32 vCPUs (AMD EPYC)."]}